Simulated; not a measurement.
{"formula": "CsY10C4I18", "space_group": "P-1", "property": "electric field gradients and quadrupole couplings", "method": {"name": "r²SCAN+rVV10", "program": "dft", "known_error": "In our tests on 74 crystals, none a known magnet or with a U, 83 quadrupole couplings lay typically 10% from the measured ones, but small ones can be far off, and in four salts with nearly degenerate d orbitals Fe's Mössbauer splittings were mostly 1.6 to 3 times too large."}, "notes": ["The gradients are for atoms at rest. Vzz is the tensor's principal value of largest size. A coupling is the size of eQVzz/h, for the isotope's tabulated quadrupole moment Q (Stone, IAEA, INDC(NDS)-0833, 2021). A site's number counts its element's sites in the structure's order.", "Spin–orbit coupling is left out, which can move the gradients at and beside I. In our tests it moved some heavy elements' by next to nothing, and Bi's in Bi₂Se₃ by over half.", "The gradients are those of the magnetic state, whose order, uneven filling of the orbitals or slight distortion can give a site a gradient or an asymmetry that the structure's symmetry forbids. Where it makes a site's atoms differ, the largest is given. An NQR line leaves out the hyperfine field of that order, which would split it.", "The remaining notes are on the crystal's structure and ground state.", "r²SCAN+rVV10 can choose the wrong magnetic order, or give one to a crystal that really has none."], "caution": "Some of these results are doubtful; see the notes after them.", "values": {"sites": {"Cs": {"Vzz_1e21_V_per_m2": -2.54, "asymmetry": 0.44, "isotope": "133Cs", "quadrupole_coupling_size_MHz": 0.21, "highest_NQR_line_MHz": 0.044}, "Y1": {"Vzz_1e21_V_per_m2": -3.04, "asymmetry": 0.98}, "Y2": {"Vzz_1e21_V_per_m2": -7.76, "asymmetry": 0.18}, "Y3": {"Vzz_1e21_V_per_m2": 5.15, "asymmetry": 0.61}, "Y4": {"Vzz_1e21_V_per_m2": 2.94, "asymmetry": 0.7}, "Y5": {"Vzz_1e21_V_per_m2": -8.43, "asymmetry": 0.2}, "C1": {"Vzz_1e21_V_per_m2": -2.05, "asymmetry": 0.18}, "C2": {"Vzz_1e21_V_per_m2": -2.1, "asymmetry": 0.19}, "I1": {"Vzz_1e21_V_per_m2": -21.1, "asymmetry": 0.84, "Vzz_axis": "at 90° to its shortest bond (to Y)", "isotope": "127I", "quadrupole_coupling_size_MHz": 352, "highest_NQR_line_MHz": 95.4}, "I2": {"Vzz_1e21_V_per_m2": -16.4, "asymmetry": 0.94, "Vzz_axis": "at 89° to its shortest bond (to Y)", "isotope": "127I", "quadrupole_coupling_size_MHz": 272, "highest_NQR_line_MHz": 72.7}, "I3": {"Vzz_1e21_V_per_m2": -21.6, "asymmetry": 0.95, "Vzz_axis": "at 85° to its shortest bond (to Y)", "isotope": "127I", "quadrupole_coupling_size_MHz": 359, "highest_NQR_line_MHz": 95.7}, "I4": {"Vzz_1e21_V_per_m2": 6.54, "asymmetry": 0.54, "Vzz_axis": "at 56° to its shortest bond (to Y)", "isotope": "127I", "quadrupole_coupling_size_MHz": 109, "highest_NQR_line_MHz": 31.0}, "I5": {"Vzz_1e21_V_per_m2": -14.1, "asymmetry": 0.46, "Vzz_axis": "at 84° to its shortest bond (to Y)", "isotope": "127I", "quadrupole_coupling_size_MHz": 234, "highest_NQR_line_MHz": 67.5}, "I6": {"Vzz_1e21_V_per_m2": -21.1, "asymmetry": 0.66, "Vzz_axis": "at 82° to its shortest bond (to Y)", "isotope": "127I", "quadrupole_coupling_size_MHz": 350, "highest_NQR_line_MHz": 98.1}, "I7": {"Vzz_1e21_V_per_m2": -16.7, "asymmetry": 0.81, "Vzz_axis": "at 89° to its shortest bond (to Y)", "isotope": "127I", "quadrupole_coupling_size_MHz": 279, "highest_NQR_line_MHz": 76.0}, "I8": {"Vzz_1e21_V_per_m2": -19.5, "asymmetry": 0.7, "Vzz_axis": "at 89° to its shortest bond (to Y)", "isotope": "127I", "quadrupole_coupling_size_MHz": 324, "highest_NQR_line_MHz": 90.1}, "I9": {"Vzz_1e21_V_per_m2": 5.32, "asymmetry": 0.42, "Vzz_axis": "at 42° to its shortest bond (to Y)", "isotope": "127I", "quadrupole_coupling_size_MHz": 88.6, "highest_NQR_line_MHz": 25.7}}}, "structure": {"cell": {"a": 11.118, "b": 11.19, "c": 11.316, "alpha": 67.02, "beta": 87.28, "gamma": 60.87}, "sites": [["Cs", "1a", 0, 0, 0], ["Y", "2i", 0.1729, 0.2772, 0.2084], ["Y", "2i", 0.2214, 0.3546, 0.4864], ["Y", "2i", 0.3921, 0.944, 0.4989], ["Y", "2i", 0.4081, 0.3949, 0.207], ["Y", "2i", 0.4627, 0.9647, 0.8246], ["C", "2i", 0.3468, 0.2217, 0.3785], ["C", "2i", 0.4236, 0.1447, 0.3017], ["I", "2i", 0.0576, 0.5269, 0.6701], ["I", "2i", 0.108, 0.0384, 0.3401], ["I", "2i", 0.1403, 0.5711, 0.9956], ["I", "2i", 0.1756, 0.0961, 0.6709], ["I", "2i", 0.2371, 0.6289, 0.3174], ["I", "2i", 0.2733, 0.1448, 0.9967], ["I", "2i", 0.3302, 0.6859, 0.6538], ["I", "2i", 0.4303, 0.7009, 0.0053], ["I", "2i", 0.4783, 0.2481, 0.6717]], "relaxed_in": "r²SCAN+rVV10", "starting_structure": "a measured one from the Crystallography Open Database"}, "ground_state": {"method": "r²SCAN+rVV10", "program": "dft", "energy_above_hull_meV_per_atom": 0, "magnetic_order": "ferromagnetic", "kind_of_order_is_decided_in_this_method": false}, "notes_on_the_results": {"notes": ["By Löwdin's projections, I1's p orbital along the axis of Vzz holds 1.87 electrons, and the two across it 1.73 each on average; I3's p orbital along the axis of Vzz holds 1.87 electrons, and the two across it 1.74 each on average; I6's p orbital along the axis of Vzz holds 1.87 electrons, and the two across it 1.73 each on average. These counts move charge from anions to cations, so they compare only between sites with like neighbours, and to about 0.03 electron. In our tests an imbalance of under 0.2 electron followed the gradient poorly.", "Where the asymmetry is near 1, Vzz's sign and axis say little.", "The remaining notes are on the crystal's structure and ground state.", "The magnetic order is undecided, since a rougher run with opposed spins, which are slight within the atomic spheres, ended near or below parallel spins and wasn't followed up.", "In r²SCAN+rVV10, a gap as narrow as this crystal's is often half the real one, or less."]}, "run_times": {"this_property": ["r²SCAN+rVV10 single point with electric field gradients (33 atoms, 48 k-points, spin-polarised): 5.9 min on 16 vCPUs (Intel Xeon).", "r²SCAN+rVV10 single point (33 atoms, 48 k-points, spin-polarised): 7.1 min on 16 vCPUs (Intel Xeon).", "Together these used 3.5 vCPU-hours."]}}